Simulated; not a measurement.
{"fragment": "SiCl2", "formula": "SiCl2", "covered_by": "C*, 12 in the cell, or 8.9 a nm²", "face": "Mo₃Si(110)", "about": "Part of a network of reactions for the thermal atomic layer deposition of Mo3Si on itself. The slab was cut from the crystal at rev-vdW-DF2's lattice (a = 4.891 Å), and is 6.7 Å thick, with its lowest 44% of atoms held and Si outermost. In rev-vdW-DF2 it had the lowest surface energy of 15 endings of 5 low-index faces that aren't polar, each in its smallest cell, at chemical potentials midway between those of the film's equilibria with its two neighbouring solids. In rev-vdW-DF2's tests of this slab with Cl, CO and an adatom, a finer k-mesh than the energies' moved an energy of adsorption by up to 0.008 eV (0.5%), a wider cell (where the site was the same) by 0.005 eV (0.3%), and more held layers by 0.05 eV (3.1%), where the percentages are of those energies' mean size.", "method": "Plane-wave PAW DFT in our DFT code. rev-vdW-DF2 made the structures and vibrations, from starts that learned potentials proposed, and r²SCAN+rVV10, optB88-vdW and RPBE are single points on those structures. optB88-vdW is close kin to rev-vdW-DF2, so their agreement shows little. RPBE has no dispersion, so it binds large fragments too weakly, to the slab and to each other. A star marks what is adsorbed. Energies are electronic, with no zero-point energy unless they say so. PET-MAD ran with D3 dispersion. The slab is Mo48Si24, with its lowest 32 atoms held, in a cell of 1.35 nm² by 25 Å, with a dipole correction. Its k-mesh is 2×2 shifted for structures and 3×3 shifted for energies, which are extrapolated from a Gaussian smearing of 0.2 eV. Each energy had a search for lower electronic states. rev-vdW-DF2's also tested for a magnet, and the other methods have spin only where it found one. In a bond or a structure the slab's atoms are marked (s) and the layer's (l), and z is from the slab's highest atom under the layer alone. Atoms count as bonded within 1.22 times the sum of their covalent radii plus 0.1 Å, and hollows of different stacking aren't told apart. Wavenumbers are with the slab held still, so by the reduced mass the stretch of a bond to one of its atoms is too low, by up to about half where that atom is much the lighter. The layer is held still too, so the stretch of a heavy atom's bond to one of its light atoms can be several times too low. The layer's copies are spectators, and whatever the equation names is added to them. Every structure has that same count, which stay whole on the slab but are arranged anew, and its energy is taken against the layer alone, as its own search arranged it, which needn't be the lowest way. What is added can squeeze the spectators into the rest of a small cell, which can cost more than on a wide face at this coverage. Only a metal atom that is added, bare or in a complex, may bond to spectators, and not if one of its ligands is their like. Any other bond to one counts as another species, and so as another step. Whether such a layer would form, or last at a process's temperature, isn't tested here.", "the_layer_alone_in_rev-vdW-DF2": {"copies_by_their_bonds": {"C to 2 Mo and 2 Si": 6, "C to 3 Mo and 1 Si": 2, "C to 4 Mo and 1 Si": 2, "C to 5 Mo and 1 Si": 2}, "copies_under_a_slab_atom": 4, "it_rebuilds_the_face": "It moves atoms of the slab by up to about 1.6 Å."}, "known_errors": ["Against 9 binding energies of H, O and small molecules on Ru, Rh and Ir, derived from measurements, the mean absolute error was 0.33 eV (29% of the mean size) in rev-vdW-DF2, 0.49 (43%) in r²SCAN+rVV10, 0.33 (29%) in optB88-vdW and 0.29 (25%) in RPBE. In rev-vdW-DF2, all of them were too strong. RPBE's error is mostly that of NH₃ and two alkanes, which it binds too weakly or not at all. In rev-vdW-DF2, 7 differences between them of over 0.2 eV (0.61 on average) were 25% off, and 100% had the right sign. So rev-vdW-DF2 missed our pass mark (0.2 eV and 25%, with differences under 50% off and 85% right in sign). Trends between faces are barely tested. No measured case had a halogen, a precursor or a large ligand, or was on Mo or a compound.", "That check is of clean faces. Among spectators only two values were checked, water's binding among O on Ru and CO's barrier to burning among O on Rh (with 0.44 of a layer, against the measured 0.5), and the mean absolute error was 0.18 eV (20% of the mean size) in rev-vdW-DF2, 0.33 (37%) in r²SCAN+rVV10, 0.18 (21%) in optB88-vdW and 0.27 (30%) in RPBE. These are too few for a pass.", "A lower arrangement may exist. A fragment that is no step's reactant has seldom had such a start.", "Of 161 random states and tops on covered faces, a search twice as long from another seed found one lower by over 0.1 eV for 29 (18%), by 1.12 eV at most, and only a higher one for 25. It found one for 1 of the 2 that had none.", "In 14 random cases with no spin in the narrower cells, VASP's r²SCAN+rVV10 gave the saddles' heights over their two ends within 0.008 eV of this program's on average (1.0% of their mean size), and 0.04 eV at worst."], "search": "The learned potential PET-MAD relaxed 120 starts, and then 64 changes to the lowest. Some were set aside, as two spectators came within bonding distance (34 starts); it bonded to a spectator (24 starts); it broke up (10 starts); one of the slab's atoms left its site (2 starts). Another learned potential relaxed the lowest again. DFT relaxed 5 of the proposed structures.", "reaction": "SiCl2(g) → SiCl2*", "its_energy_eV": {"covered": {"rev-vdW-DF2": -2.01, "r²SCAN+rVV10": -2.25, "optB88-vdW": -1.97, "RPBE": -1.06, "range": "1.19 eV, 65% of their mean size (0.28 eV without RPBE)", "signs": "agree"}, "clean": {"rev-vdW-DF2": -2.38, "r²SCAN+rVV10": -2.67, "optB88-vdW": -2.33, "RPBE": -1.65}}, "rise_from_the_clean_face_eV": {"rev-vdW-DF2": 0.37, "r²SCAN+rVV10": 0.42, "optB88-vdW": 0.36, "RPBE": 0.59, "range": "0.23 eV, 53% of their mean size (0.06 eV without RPBE)", "signs": "agree"}, "in_rev-vdW-DF2": {"bonded": "Cl to 1 Mo; Si to 1 Mo and 1 Si", "bonded_on_the_clean_face": "Cl to 1 Mo; Si to 2 Mo and 1 Si", "bonds_to_the_slab_Å": {"Cl1–Mo(s)": [2.63], "Si2–Si(s)": [2.39], "Si2–Mo(s)": [2.53]}, "own_bonds_Å": {"Cl1–Si2": 2.22, "Si2–Cl3": 2.08}, "bader_charge_e": -0.17, "bader_charges_e": {"Cl1": -0.67, "Si2": 1.23, "Cl3": -0.73}, "work_function_eV": {"the_layer_alone": 4.73, "with_it": 4.97}, "wavenumbers_cm-1": "63 75 104 145 164 208 270 355 514", "to_the_nearest_spectators_Å": ["Si2–C(l) 2.56", "Cl1–C(l) 2.98", "Si2–C(l) 3.07"], "structure_Å": "Cl1 0.00 0.00 0.91; Si2 2.06 0.78 0.67; Cl3 2.81 0.74 2.61; Mo(s) -0.32 -0.56 -1.64; Mo(s) 3.11 -0.07 -1.47; Si(s) 1.92 2.91 -0.41; C(l) 3.62 1.97 -0.98; C(l) -2.22 -1.10 -0.74; C(l) 1.62 -1.47 -1.37"}, "doubts": ["Some of these results are doubtful; see the notes after them."], "notes_on_the_results": {"doubts": ["SiCl2*, with the layer, moves an atom of the slab by about 1.62 Å, so it doesn't simply lie on the face as that was cut.", "In rev-vdW-DF2 1 of 5 starts of SiCl2* didn't stay as they were. The lowest of those bonded to a spectator, or changed or pushed off one, 0.07 eV above the given state."]}, "run_times": ["a search for a fragment's layers with the learned potential PET-MAD (92 atoms): 2,992 s on 16 vCPUs (AMD EPYC).", "anneals by molecular dynamics, and relaxations with a learned potential, and not DFT (84 atoms): 124 s on one shared H100.", "relaxations with a learned potential, and not DFT, 2 runs (84 to 87 atoms): 2 s each on one shared H100.", "rev-vdW-DF2 relaxation of a slab in our DFT code, 10 runs (84 to 87 atoms): 91 to 325 s each on 16 vCPUs (AMD EPYC, Intel Xeon).", "rev-vdW-DF2 single point on a slab in our DFT code, with a search for lower electronic states, 5 runs (84 to 87 atoms): 30 to 1,129 s each on 16 vCPUs (AMD EPYC, Intel Xeon).", "a search for a fragment's poses with the learned potential PET-MAD (75 atoms): 285 s on 16 vCPUs (AMD EPYC).", "a search for a fragment's poses among spectators with the learned potential PET-MAD (87 atoms): 896 s on 16 vCPUs (Intel Xeon).", "r²SCAN+rVV10 single point on a slab in our DFT code, with a search for lower electronic states, 2 runs (84 to 87 atoms): 147 to 156 s each on 16 vCPUs (AMD EPYC).", "optB88-vdW single point on a slab in our DFT code, with a search for lower electronic states, 2 runs (84 to 87 atoms): 82 to 187 s each on 16 vCPUs (AMD EPYC, Intel Xeon).", "RPBE single point on a slab in our DFT code, with a search for lower electronic states, 2 runs (84 to 87 atoms): 49 to 90 s each on 16 vCPUs (AMD EPYC, Intel Xeon).", "rev-vdW-DF2 force constants of an adsorbate by finite differences in our DFT code (87 atoms): 416 s on 16 vCPUs (AMD EPYC)."]}